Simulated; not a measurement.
{"formula": "LaMg4Co", "space_group": "Pmma", "property": "surface energy and work function", "of": {"face": "(1 0 1)", "terminations": ["Mg, with La at 1.04 Å beneath it as cut", "La, with Mg at 0.08 Å beneath it as cut"]}, "method": {"name": "r²SCAN on a slab", "program": "dft", "known_error": "In our r²SCAN tests, work functions were 0.2 eV too low on average and up to 0.7 (37 faces of 16 crystals), and five elements' mean surface energies within 21% of measurement; compounds' are untested."}, "notes": ["The slab has no spin, so any moment that Co would take up at the face is left out.", "The surface stress is rough: in our test on one face of a metal, it went from 0.8 to 1.9 N/m with the mesh and the thickness.", "The cut breaks 15.9 La–Mg (3.60 to 3.69 Å), 13.9 Mg–Mg (3.10 to 3.16 Å) and 2.0 Mg–Co (2.70 Å) bonds per nm², for the two new faces together.", "The slab's two sides differ, so its energy and stress are their means, and any pair of numbers is in the order of the terminations.", "The slab is bare and stoichiometric. A learned potential (PET-OMat) chose its cut and starting positions, from which r²SCAN relaxed it, with its middle held. A reconstruction may have been missed, and no other thickness was tried.", "The remaining notes are on the crystal's structure and ground state.", "r²SCAN puts the magnetic metals Cr, Fe and Co too low in energy beside many of their compounds, so one that has been made can seem unstable, most of all where that element is among its competing phases."], "values": {"mean_surface_energy_J_per_m2": 0.87, "work_function_eV": [3.37, 3.13], "mean_tensile_surface_stress_averaged_over_directions_N_per_m": 0.3, "outer_atoms_move_out_from_slab_middle_A": [{"Mg": -0.16}, {"La": -0.09}]}, "structure": {"cell": {"a": 8.185, "b": 4.617, "c": 7.195}, "sites": [["La", "2e", 0.25, 0, 0.4427], ["Mg", "2a", 0, 0, 0], ["Mg", "2f", 0.25, 0.5, 0.0421], ["Mg", "4j", 0.0601, 0.5, 0.7086], ["Co", "2e", 0.25, 0, 0.7543]], "relaxed_in": "r²SCAN", "starting_structure": "a calculated one from the Alexandria database", "slab": {"atoms": 24, "thickness_A": 10.8, "surface_cell": {"a": 4.62, "b": 10.9, "gamma": 90.0}}}, "ground_state": {"method": "r²SCAN", "program": "dft", "energy_above_hull_meV_per_atom": 100, "magnetic_order": "none"}, "notes_on_the_results": {"notes": ["Another cut of this face gives 0.82 J/m²."]}, "run_times": {"this_property": ["The learned potential PET-OMat, first guess at the structure, which DFT may not use (12 atoms): 8 s on 4 vCPUs (AMD EPYC).", "The learned potential PET-OMat, screening and relaxations of candidate slabs, 3 runs (at most 112 atoms): from 47 s (1 face) to 6.5 min (12 faces) on 16 vCPUs, summing to 8.4 min.", "r²SCAN relaxation in a fixed cell, 4 runs (cell with vacuum): from 41 s (24 atoms, 40 k-points, 4 steps) to 2.4 min (48 atoms, 24 k-points, 7 steps) on 16 vCPUs, summing to 5.1 min.", "r²SCAN single point, 8 runs: from 12 s (12 atoms, 840 k-points) to 2.0 min (48 atoms, 48 k-points, cell with vacuum) on 16 vCPUs, summing to 6.1 min.", "Together these used 5.2 vCPU-hours.", "These runs were for 4 cuts of its faces together."]}}